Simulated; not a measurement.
{"formula": "Gd3N2S", "space_group": "P-3m1", "property": "orbital make-up of the electronic states", "method": {"name": "r²SCAN, with Löwdin's projections of the states", "program": "our DFT code", "known_error": "In our tests on 61 crystals, our DFT code and VASP agreed within 0.05 eV on a centre and 1 point on a share nine times in ten, but another choice of orbitals often changes a share by 10 to 60% of itself, and typically moves a centre by 0.1 eV, or by 0.3 for an early metal's d and 0.7 for a metal's p."}, "notes": ["Our DFT code projects the states on free atoms' orbitals, made orthogonal by Löwdin's method, and our own script averages over energy, so counts and shares are approximate.", "A shell's centre is the mean energy of the middle 80% of its filled states, over all its element's atoms, and its marks are the means around their 10% and 90% points. Its count includes its share of the bonds, so a formally empty shell has one too.", "What a shell has below the lowest energy that is counted, as in the 2s bands of N, O and F, is left out, so its count can be short.", "r²SCAN puts Gd's filled 4f states about 3 eV too high, and its empty ones too low.", "Energies are from the Fermi level, and states are counted down to −12 eV. A shell may have gaps between its marks, so its centre is a mean and needn't be a level. Weight in a distant band can pull a mark far out, and the centre too.", "Densities of states are of both spins, and are converged to about 5%, except beside narrow peaks and in dips. Those at the Fermi level are averaged over about 0.1 eV, so beside a steep edge they take in its tail.", "The rest of the states lies in shells that aren't named, such as most elements' outer s, or in no orbital, as between the atoms. Most metals' empty p shells aren't projected on, so their neighbours' counts and shares take in part of that weight.", "The d shell of Gd is wide enough to take in part of the neighbours' states, so its weight in the filled states and at the Fermi level can be too high.", "These states are calculated without spin–orbit coupling, which would split Gd 4f.", "The remaining notes are on the crystal's structure and ground state.", "r²SCAN can choose the wrong magnetic order in a metal."], "caution": "The crystal's structure or ground state is in some doubt; see the notes after the results.", "structure": {"cell": {"a": 3.614, "c": 9.218}, "sites": [["Gd", "1a", 0, 0, 0], ["Gd", "2d", "1/3", "2/3", 0.2965], ["N", "2d", "1/3", "2/3", 0.8402], ["S", "1b", 0, 0, 0.5]], "relaxed_in": "r²SCAN", "starting_structure": "a calculated one from the Open Quantum Materials Database"}, "values": {"filled_shells": {"Gd 5d": {"electrons_per_atom": 1.6, "centre_eV": -3.51, "lower_mark_eV": -5.5, "upper_mark_eV": -0.6}, "Gd 4f": {"electrons_per_atom": 7.1, "centre_eV": -5.32, "lower_mark_eV": -5.6, "upper_mark_eV": -5.0}, "N 2p": {"electrons_per_atom": 4.1, "centre_eV": -3.45, "lower_mark_eV": -4.8, "upper_mark_eV": -2.8}, "S 3p": {"electrons_per_atom": 4.6, "centre_eV": -4.71, "lower_mark_eV": -6.0, "upper_mark_eV": -3.0}}, "states_at_the_fermi_level_per_eV_per_atom": 0.19, "mean_states_per_eV_per_atom_in_ranges_from_the_fermi_level": {"−1.5 to 0 eV": 0.11, "−0.3 to 0 eV": 0.18, "0 to 0.3 eV": 0.23, "0 to 1.5 eV": 0.57}, "shares_at_the_fermi_level_percent": {"Gd 5d": 80, "Gd 4f": 7, "N 2p": 6, "S 3p": 4, "the rest": 3}, "states_at_the_fermi_level_per_eV_per_atom_of_its_element": {"Gd 5d": 0.31, "Gd 4f": 0.028, "N 2p": 0.037, "S 3p": 0.041}}, "ground_state": {"method": "r²SCAN", "program": "our DFT code", "energy_above_hull_meV_per_atom": 0, "magnetic_order": "ferrimagnetic", "kind_of_order_is_decided_in_this_method": false}, "notes_on_the_results": {"notes": ["Within 1.5 eV of the Fermi level the density of states, per eV and atom and averaged over about 0.1 eV, is highest (2.81) at the upper end of that range. Unaveraged, it is under 0.002, as in a gap or a very light band, from about −2.08 to −1.48 eV.", "The remaining notes are on the crystal's structure and ground state.", "The magnetic order is undecided, since the lowest states are too close to rank with confidence."]}, "run_times": {"this_property": ["Our DFT code, r²SCAN single point with density of states (6 atoms, 484 k-points, 3,087-point k-mesh for the density of states, spin-polarised): 43 s on 16 vCPUs (Intel Xeon)."]}}